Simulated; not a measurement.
{"formula": "Ru2GaAl", "space_group": "P4/mmm", "property": "plasma frequency and Fermi velocity", "method": {"name": "r²SCAN", "program": "The DFT code and BoltzTraP2 26.3.1", "known_error": "In our tests on 28 metals, its plasma frequencies missed the measured ones by 13% in the median and were mostly too high, most of all in the magnets Fe and FeSn, at 1.7 and 2.6 times the measured."}, "notes": ["BoltzTraP2 interpolated the bands from 2176 irreducible k-points. The sums over the Fermi surface are at 300 K, without spin–orbit coupling. The plasma frequency is Drude's, unscreened. All electrons are taken to have one mean free path λ, which isn't calculated. Correlations that make electrons heavier are left out."], "structure": {"cell": {"a": 2.992, "c": 5.974}, "sites": [["Ru", "2g", 0, 0, 0.2493], ["Ga", "1c", 0.5, 0.5, 0], ["Al", "1d", 0.5, 0.5, 0.5]], "relaxed_in": "r²SCAN", "starting_structure": "a calculated one from the Alexandria database"}, "values": {"plasma_frequency_eV": 7.29, "rms_fermi_velocity_1e5_m_per_s": 5.78, "resistivity_times_mean_free_path_1e-16_ohm_m2": 6.13, "lowest_plasma_frequency_eV": 7.06, "highest_plasma_frequency_eV": 7.4, "resistivity_times_mean_free_path_along_best_axis_1e-16_ohm_m2": 5.97, "resistivity_times_mean_free_path_along_worst_axis_1e-16_ohm_m2": 6.46}, "ground_state": {"method": "r²SCAN", "program": "dft", "energy_above_hull_meV_per_atom": 1, "magnetic_order": "none"}, "notes_on_the_results": {"notes": ["The plasma frequency is 7.40 eV in the ab plane and 7.06 along c, with a root mean square of 7.29. On their own k-mesh, these sums have 0.81 states per eV and atom at the Fermi level.", "The resistivity times λ is 5.97 × 10⁻¹⁶ Ω m² in the ab plane and 6.46 along c, with a harmonic mean of 6.13."]}, "run_times": {"this_property": ["r²SCAN single point with band energies, 6 runs (4 atoms, 810 k-points): from 7 s (bands at 135 k-points) to 16 s (bands at 320 k-points) on 4 vCPUs (Intel Xeon), summing to 78 s.", "r²SCAN single point with band energies (4 atoms, 810 k-points, bands at 2,176 k-points): 5 s on 16 vCPUs (AMD EPYC).", "BoltzTraP2, band interpolation and Boltzmann transport, 4 runs (4 atoms, 5 bands): from 22 s (354 irreducible k-points) to 72 s (2,176 irreducible k-points) on 4 vCPUs (AMD EPYC), summing to 2.4 min.", "Together these used 16 vCPU-minutes."]}}